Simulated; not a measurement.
{"formula": "ZnO", "space_group": "P6_3mc", "property": "an insulator's quasiparticle gap, as photoemission measures it", "method": {"name": "G₀W₀, starting from the crystal as relaxed in r²SCAN", "program": "dft", "settings": {"start": "HSE06"}, "as_run": ["G₀W₀ from HSE06, by the DFT code, on the structure that r²SCAN relaxed in the DFT code, with the screening's full dependence on frequency and without spin–orbit coupling or phonons. G₀W₀'s gap includes the effect of the self-energy's off-diagonal terms."], "by_quantity": ["band gap, least direct gap: G₀W₀ from HSE06"], "in_general": "One step of many-body perturbation theory corrects a starting functional's band edges for screened exchange and correlation. Excitons, phonons and spin–orbit coupling, which usually lower absorption edges, are left out. Started from r²SCAN it averaged 0.1 eV above 24 simple solids' measured gaps, and started from HSE06 0.3, scattering by 0.2. Those tests extrapolated the basis, where this calculation takes the DFT code's correction for it, and their errors needn't hold where compact d or f levels form a band edge. None of these tests had the self-energy's off-diagonal terms. The DFT code calculates the quasiparticle levels. Our own scripts extrapolate them in k-points, apply the DFT code's correction for the incomplete basis and the effect of its off-diagonal terms, interpolate the corrections onto the crystal's denser bands, and for heavy atoms may estimate spin–orbit coupling from its effect in r²SCAN."}, "caution": "Some of these results are doubtful; see the notes after them.", "structure": {"cell": {"a": 3.236, "c": 5.21}, "sites": [["Zn", "2b", "1/3", "2/3", 0], ["O", "2b", "1/3", "2/3", 0.3798]], "relaxed_in": "r²SCAN", "starting_structure": "a measured one from the Crystallography Open Database"}, "values": {"band_gap_by_G₀W₀_from_HSE06_in_eV": 3.81, "least_direct_gap_by_G₀W₀_from_HSE06_in_eV": 3.81, "excess_of_the_least_direct_gap_over_the_band_gap_by_G₀W₀_from_HSE06_in_eV": 0}, "notes_on_the_results": {"notes": ["G₀W₀ from HSE06, by the DFT code, on the structure that r²SCAN relaxed in the DFT code, with the screening's full dependence on frequency and without spin–orbit coupling or phonons. G₀W₀'s gap includes the effect of the self-energy's off-diagonal terms.", "Band gap by G₀W₀: 3.81 eV, direct, at Γ.", "In HSE06, G₀W₀'s two edge states lie 2.53 eV apart. With bare exact exchange in place of HSE06's exchange and correlation they would lie 11.0 eV apart, so screening and the bands' mixing together take back 7.2 eV. The quasiparticles' weights Z are 0.79 at the top and 0.85 at the bottom.", "Convergence: 384 k-points, with the screening and the empty bands cut off at 100 eV, give an unconverged 3.16 eV between the two states that form the edges once the basis is corrected, but before the bands mix. Extrapolating the mesh, from 196 and 384 points, changes that by −0.01 eV. The DFT code's own correction for the incomplete basis, taken from two further runs on that finer mesh, one without it and one with it and with the program's own choice of bands and screening cutoff, changes it by +0.69 eV. The self-energy's off-diagonal terms, which let the bands mix, are from one more run on that mesh, and change the gap by −0.03 eV. The numerical error is about ±0.28 eV, mostly from the basis. That error's share from the basis isn't measured for this crystal, but is taken as 40% of the correction, and at least 0.25 eV. That of the mixing isn't estimated, and is left out.", "Where HSE06 mixes Zn's filled 3d levels into the valence top, the off-diagonal terms can undo part of that and raise the top, though no second code has checked by how much. The weights Z, the gaps between the same states and any remark on the bands' order are for the states before they mix. The compact d levels of Zn converge very slowly with the basis in GW, so where they form a band edge, the gap rests on the DFT code's correction for that basis, and may be off by a few tenths of an eV. But its accuracy isn't established for Zn, where the error may be larger. Spin–orbit coupling narrows r²SCAN's gap by 0.02 eV.", "The self-energy's off-diagonal terms, which G₀W₀ usually leaves out, are included here. They change its band gap by −0.03 eV, and that figure may be off by an amount that isn't measured for this crystal."], "on_the_method": {"caveats": ["Where HSE06 mixes Zn's filled 3d levels into the valence top, the off-diagonal terms can undo part of that and raise the top, though no second code has checked by how much. The weights Z, the gaps between the same states and any remark on the bands' order are for the states before they mix. The compact d levels of Zn converge very slowly with the basis in GW, so where they form a band edge, the gap rests on the DFT code's correction for that basis, and may be off by a few tenths of an eV. But its accuracy isn't established for Zn, where the error may be larger.", "The self-energy's off-diagonal terms, which G₀W₀ usually leaves out, are included here. They change its band gap by −0.03 eV, and that figure may be off by an amount that isn't measured for this crystal.", "The numerical error is about ±0.28 eV, mostly from the basis. That error's share from the basis isn't measured for this crystal, but is taken as 40% of the correction, and at least 0.25 eV. That of the mixing isn't estimated, and is left out."], "uncertainty_of_the_calculation": {"band gap": "0.28 eV"}}}, "run_times": {"this_calculation": ["G₀W₀@HSE06 quasiparticle energies with their ground state (4 atoms, 196 k-points, 125 bands, 100 eV screening cutoff): 3.2 min on 4 vCPUs (Intel Xeon).", "G₀W₀@HSE06 quasiparticle energies with their ground state (4 atoms, 384 k-points, 125 bands, 100 eV screening cutoff): 2.3 min on 16 vCPUs (Intel Xeon).", "G₀W₀@HSE06 quasiparticle energies without the basis correction, with their ground state (4 atoms, 384 k-points, 125 bands, 100 eV screening cutoff): 64 s on 4 vCPUs (Intel Xeon).", "G₀W₀@HSE06 quasiparticle energies with the basis correction, with their ground state (4 atoms, 384 k-points, 93 bands, 100 eV screening cutoff): 65 s on 4 vCPUs (Intel Xeon).", "G₀W₀@HSE06 quasiparticle energies with the basis correction and off-diagonal terms, with their ground state (4 atoms, 384 k-points, 93 bands, 100 eV screening cutoff): 2.7 min on 4 vCPUs (Intel Xeon).", "r²SCAN single point with band energies (4 atoms, 245 k-points, bands at 61 k-points): 5 s on 4 vCPUs (Intel Xeon).", "r²SCAN+SOC single point with band energies (4 atoms, 245 k-points, with a search for the band edges over many further k-points): 12 s on 4 vCPUs (Intel Xeon).", "Together these used 70 vCPU-minutes."]}}